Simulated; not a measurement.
{"formula": "SrLa2Sn2", "space_group": "P4/mbm", "property": "optical response and colour of a metal", "method": {"name": "r²SCAN", "program": "dft", "known_error": "In our tests on 21 metals, its reflectance near 633 nm missed the measured one by 4 percentage points in the median, but by 19 to 28 in copper, TiN and AuAl₂, and in an earlier test by 38 in VN."}, "notes": ["The spectrum is that of independent particles, without local fields or spin–orbit coupling. The free electrons' damping isn't calculated, but taken as 0.1 eV. The transitions between bands are smeared by 0.1 eV, and their lifetimes, which would smooth peaks and dips, are left out.", "A reflectance is a flat surface's at normal incidence, and the colour is that of its mirror reflection in daylight. They and ε are means over polarisations. The film is free-standing and has that mean ε, and the sunlight is AM1.5G. The sphere is far smaller than the wavelength, and a value for a range is a mean over photon energy.", "r²SCAN misplaces the f levels of La, so the transitions from or to them are unreliable.", "The lowest plasmon is taken as the first energy at which ε₁ rises through zero with an ε₂ under 2, or under 5 if that zero is sharp. The strongest peak of energy loss can lie far higher. Over 8 eV ε₁ often grazes zero, so the plasmon can be many eV wide, and another zero could have counted. Its energy hasn't been tested against measurement."], "values": {"unscreened_plasma_energy_of_free_electrons_eV": 1.44, "least_unscreened_plasma_energy_over_polarisations_eV": 1.02, "polarisation_of_plasmon_and_onset": "along c", "lowest_plasmon_eV": 11.87, "interband_onset_eV": null, "reflectance_percent": {"450 nm": 52, "550 nm": 50, "633 nm": 51, "650 nm": 52}, "permittivity_at_633_nm": {"ε1": 3.6, "ε2": 18}, "interband_ε2": {"0.5 eV": 34, "0.75 eV": 25, "1 eV": 19, "1.25 eV": 20, "1.5 eV": 20, "2 eV": 18, "3 eV": 12, "5 eV": 6.7}, "colour_CIELAB": {"L*": 76, "a*": 1, "b*": -1, "C*": 2}, "sunlight_absorbed_by_an_opaque_piece_percent": 49, "daylight_through_a_10_nm_film_percent": 26, "width_of_hyperbolic_range_eV": 0.0, "absorption_of_a_small_sphere_in_water_um2_per_um3": {"400 to 700 nm": 16, "700 to 1350 nm": 4.7}, "mean_interband_ε2_from_800_to_2500_nm": 22}, "structure": {"cell": {"a": 9.061, "c": 4.215}, "sites": [["Sr", "2a", 0, 0, 0], ["La", "4h", 0.1327, 0.6327, 0.5], ["Sn", "4g", 0.333, 0.833, 0]], "relaxed_in": "r²SCAN", "starting_structure": "a calculated one from the Alexandria database"}, "ground_state": {"method": "r²SCAN", "program": "dft", "energy_above_hull_meV_per_atom": 105, "magnetic_order": "none"}, "notes_on_the_results": {"notes": ["The free electrons' plasma energy is 1.44 eV (1.0 across c and 2.0 along c). The plasmon is given for light polarised along c, where the crystal conducts best. That polarisation's ε₁ first rises through zero at 0.19 eV, but with an ε₂ of 112 that is too damped to count as a plasmon. The lowest zero that is sharp, or has little loss, is the plasmon at 11.87 eV.", "For light polarised along c, the ε₂ of the transitions between bands is already over 1 at 0.3 eV, the lowest energy that is looked at, so no onset is given. A clear window, in which it stays under 1 just above the plasmon, is looked for only where the plasmon lies under 5 eV.", "At 633 nm, by axis, ε is 8.2 + 19i across c and −5.8 + 18i along c. Depending on the polarisation, it reflects 48% across c and 59% along c, a contrast of 11 points.", "The absorption of a small sphere of it in water has no strong, clear peak between 0.5 and 5 eV, but rises to 72 μm² per μm³ by 5 eV. The sphere's plasmon needs ε₁ near −3.5 and a small ε₂.", "From 1.75 eV to 2.74 eV, ε₁ is negative for one polarisation and positive for another, and that is the widest of several such stretches. But to count as hyperbolic it has to be larger in size than ε₂ in both, and no such range is 0.05 eV wide. Within that stretch it comes nearest at 1.96 eV, where ε is 8.2 + 19i across c and −5.8 + 18i along c."]}, "run_times": {"this_property": ["r²SCAN single point with independent-particle optics (10 atoms, 180 k-points, 45-point k-mesh for the optics, 212 bands, k·p interpolation between the k-points): 1.7 min on 4 vCPUs (Intel Xeon)."]}}